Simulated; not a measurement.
{"formula": "SrAuAl", "space_group": "P2_13", "property": "relaxed structure and formation energy", "method": {"name": "r²SCAN", "program": "our DFT code", "known_error": "On alloys and other crystals with few anions or none in our tests, it missed measured formation enthalpies by 0.05 eV per atom and volumes by 1.5% on average. Its competing phases and elements may have used any of our builds. Put on one zero, their energies agreed within 0.13 meV per atom in nine of ten, but about one magnetic run in fifty ended in another state."}, "notes": ["A learned potential took the relaxation's first steps, and DFT finished it. No distortion of lower symmetry was looked for, except any that an order of spins or orbitals brings, so the crystal may be unstable against one.", "The values with spin–orbit coupling rest on a further run, with no atom moved. All the others leave it out. In our tests on six compounds, our DFT code and VASP differed by 0.01 eV per atom on average in the coupling's effect on the formation energy.", "The hull is built from a list of measured and predicted phases of these elements, in the same method. Most of those were relaxed by a learned potential and then loosely by DFT, which in a few left the potential's cell as it was.", "In our tests the cohesive energies of 22 transition metals missed by 0.4 eV per atom on average, and a compound carries its elements' errors in proportion.", "The states at the Fermi level are averaged over about 0.1 eV.", "The formation energy is relative to fcc Sr (ferromagnetic in r²SCAN, unlike the real metal; the moments lower that metal by about 8 meV per Sr atom), fcc Au and fcc Al."], "values": {"formation_energy_eV_per_atom": -0.682, "energy_above_hull_meV_per_atom": 0, "cohesive_energy_eV_per_atom": 3.62, "band_gap_eV": 0.0, "states_at_fermi_level_per_eV_per_atom": 0.25, "unenhanced_sommerfeld_coefficient_mJ_per_K2_per_mol_of_atoms": 0.58, "density_g_per_cm3": 6.5, "volume_Å3_per_atom": 26.53, "magnetic_order": "none", "formation_energy_with_spin_orbit_eV_per_atom": -0.708, "band_gap_with_spin_orbit_eV": 0.0, "states_at_fermi_level_with_spin_orbit_per_eV_per_atom": 0.25, "dimensions_of_bonding": 3, "is_polar": false, "nearest_neighbours_Å": {"Au–Al": 2.48, "Sr–Au": 3.28}, "neighbours": {"Sr": "4 Au (1 at 3.28 and 3 at 3.37 Å), 7 Al (3 at 3.57, 1 at 3.59 and 3 at 3.77 Å) and 6 Sr at 4.20 Å [3 more Au at 4.17 Å]", "Au": "3 Al at 2.48 Å and 4 Sr (1 at 3.28 and 3 at 3.37 Å)", "Al": "3 Au at 2.48 Å and 7 Sr (3 at 3.57, 1 at 3.59 and 3 at 3.77 Å)"}, "lowest_mixture_of_other_formulas": [{"formula": "SrAuAl3", "space_group": "I4mm", "share_of_atoms": 0.556, "formation_energy_eV_per_atom": -0.539, "structure_is_by_analogy": true}, {"formula": "SrAu", "space_group": "P2_1/m", "share_of_atoms": 0.444, "formation_energy_eV_per_atom": -0.822, "structure_is_from": "the Materials Project"}], "energy_above_that_mixture_meV_per_atom": -18}, "structure": {"cell": {"a": 6.829}, "sites": [["Sr", "4a", 0.1062, 0.1062, 0.1062], ["Au", "4a", 0.8291, 0.8291, 0.8291], ["Al", "4a", 0.4098, 0.4098, 0.4098]], "relaxed_in": "r²SCAN", "before_relaxation": {"source": "a calculated one from the Alexandria database", "space_group": "P2_13", "cell": {"a": 6.867}, "sites": [["Sr", "4a", 0.1083, 0.1083, 0.1083], ["Au", "4a", 0.8279, 0.8279, 0.8279], ["Al", "4a", 0.4128, 0.4128, 0.4128]]}}, "notes_on_the_results": {"notes": ["Another structure of this formula, one from Alexandria in space group P4/nmm, lies 19 meV per atom above the crystal.", "The relaxed crystal is itself among the listed phases, one from Alexandria.", "No lower state came from starting with parallel spins.", "Its electrons could fill whole bands, but these overlap the next by at least 0.92 eV."]}, "run_times": {"relaxation_and_ground_state": ["The learned potential PET-MAD, first guess at the structure, which DFT may not use (12 atoms): 11 s on 4 vCPUs (Intel Xeon).", "Our DFT code, r²SCAN single point, 5 runs (12 atoms): from 10 s (5×5×5 k-mesh, light settings) to 17 s (250 k-points) on 4 vCPUs (AMD EPYC), summing to 72 s.", "Our DFT code, r²SCAN relaxation (12 atoms, 128 k-points, 5 steps): 11 s on 16 vCPUs (AMD EPYC).", "Our DFT code, r²SCAN single point with band energies (12 atoms, 128 k-points, bands at 58 k-points): 12 s on 16 vCPUs (AMD EPYC).", "Our DFT code, r²SCAN single point with density of states (12 atoms, 54 k-points, 432-point k-mesh for the density of states): 19 s on 4 vCPUs (AMD EPYC).", "Our DFT code, r²SCAN+SOC single point with density of states (12 atoms, 54 k-points, 432-point k-mesh for the density of states): 18 s on 16 vCPUs (AMD EPYC).", "Together these used 18 vCPU-minutes."]}}